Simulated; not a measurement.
{"formula": "SrLa3Ir", "space_group": "Imma", "property": "electric field gradients and quadrupole couplings", "method": {"name": "r²SCAN", "program": "dft", "known_error": "These runs use's own PAW data, which differ from the ground state's."}, "notes": ["The gradients are for atoms at rest. Vzz is the tensor's principal value of largest size. A coupling is the size of eQVzz/h, for the isotope's tabulated quadrupole moment Q (Stone, IAEA, INDC(NDS)-0833, 2021). A site's number counts its element's sites in the structure's order.", "Spin–orbit coupling is left out, which can move the gradients at and beside Ir. In our tests it moved some heavy elements' by next to nothing, and Bi's in Bi₂Se₃ by over half."], "caution": "Some of these results are doubtful; see the notes after them.", "values": {"sites": {"Sr": {"Vzz_1e21_V_per_m2": 1.26, "asymmetry": 0.11, "isotope": "87Sr", "quadrupole_coupling_size_MHz": 9.27, "highest_NQR_line_MHz": 1.54}, "La1": {"Vzz_1e21_V_per_m2": -9.09, "asymmetry": 0.06, "isotope": "139La", "quadrupole_coupling_size_MHz": 45.3, "highest_NQR_line_MHz": 9.7}, "La2": {"Vzz_1e21_V_per_m2": -9.18, "asymmetry": 0.1, "isotope": "139La", "quadrupole_coupling_size_MHz": 45.7, "highest_NQR_line_MHz": 9.79}, "Ir": {"Vzz_1e21_V_per_m2": -17.7, "asymmetry": 0.1, "Vzz_axis": "at 71° to its shortest bond (to La)", "isotope": "191Ir", "quadrupole_coupling_size_MHz": 350, "highest_NQR_line_MHz": 175}}}, "structure": {"cell": {"a": 8.168, "b": 11.636, "c": 8.057}, "sites": [["Sr", "4e", 0, 0.25, 0.4424], ["La", "4e", 0, 0.25, 0.9599], ["La", "8g", 0.25, 0.5177, 0.25], ["Ir", "4a", 0, 0, 0]], "relaxed_in": "r²SCAN", "starting_structure": "a calculated one from the Open Quantum Materials Database"}, "ground_state": {"method": "r²SCAN", "program": "dft", "energy_above_hull_meV_per_atom": null, "magnetic_order": null}, "notes_on_the_results": {"notes": ["Among the atoms of Ir, Vzz lies along 2 different directions.", "By Löwdin's projections in the DFT code, Ir's d orbitals hold 8.05 electrons, and dxy + dx²−y² − (dxz + dyz)/2 − dz² is −0.01, with z along the axis of Vzz. These counts move charge from anions to cations, so they compare only between sites with like neighbours, and to about 0.03 electron. A positive imbalance makes Vzz more positive, but uneven p orbitals, which aren't counted, often outweigh it.", "The gradient at Ir is less sure than the known error says.", "At Sr, La1 and La2, a coarser mesh of k-points may change the gradient by up to a quarter, or by 0.04 × 10²¹ V/m² where it is small.", "The remaining notes are on the crystal's structure and ground state.", "We don't give the energy above the hull, which is in doubt."]}, "run_times": {"this_property": ["r²SCAN single point with electric field gradients (10 atoms, 10×10×10 k-mesh): 2.4 min on 4 vCPUs (Intel Xeon).", "r²SCAN single point with electric field gradients on a coarser k-mesh as a check (10 atoms, 8×8×8 k-mesh): 2.1 min on 4 vCPUs (Intel Xeon).", "r²SCAN single point (10 atoms, 6×6×6 k-mesh): 67 s on 4 vCPUs (Intel Xeon).", "Together these used 23 vCPU-minutes."]}}